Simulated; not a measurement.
{"formula": "MnZrF6", "space_group": "R-3", "property": "altermagnetism and spin splitting", "method": {"name": "r²SCAN+U (U = 1.7 eV on Mn)", "program": "dft", "known_error": "Its classing of a given order agreed with a second analysis for all 137 antiferromagnets in our tests, so it is as sure as the calculated order and structure."}, "notes": ["The remaining notes are on the crystal's structure and ground state.", "In our tests on five chlorides and bromides, the gap in r²SCAN with a U was up to 1.5 eV too narrow. We have tested no fluoride, whose gap may be several eV too narrow.", "r²SCAN+U can choose the wrong magnetic order, or give one to a crystal that really has none."], "values": {"is_altermagnet": false, "largest_spin_moment_within_a_sphere_μB": 4.28}, "structure": {"cell": {"a": 5.638, "c": 14.337}, "sites": [["Mn", "3a", 0, 0, 0], ["Zr", "3b", 0, 0, 0.5], ["F", "18f", 0.0079, 0.4286, 0.2479]], "relaxed_in": "r²SCAN+U (U = 1.7 eV on Mn)", "starting_structure": "a guess, made by putting other elements into another crystal's structure, and relaxing or resizing it with learned potentials"}, "ground_state": {"method": "r²SCAN+U", "program": "dft", "energy_above_hull_meV_per_atom": 16, "magnetic_order": "antiferromagnetic"}, "notes_on_the_results": {"notes": ["In the calculated order, spins are parallel out to 5.64 Å, and opposed in all of the Mn–Mn pairs at 5.78 Å and in all at 8.08 Å. The real crystal's pattern can be another.", "It isn't an altermagnet, since a translation takes one spin's atoms to the other's, which makes the two spins' bands the same at every k-point. None of the orders that were searched is one.", "The remaining notes are on the crystal's structure and ground state.", "The crystal lies 16 meV per atom above another structure of this formula, one from our own calculations in space group C2/m."]}}